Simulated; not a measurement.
{"formula": "SrSiF", "space_group": "R-3m", "property": "elastic stiffness", "method": {"name": "r²SCAN, from the stresses under strains of about 1% with the atoms relaxed, at 0 K", "program": "dft", "known_error": "In our tests of r²SCAN on semiconductors and insulators without moments, the bulk modulus was typically 6% from the measured one (167 crystals), and the shear modulus 4%, mostly too high (57)."}, "notes": ["The constants are the independent ones, in Voigt's notation, with x along a and y in the plane of a and b.", "The first three moduli are a polycrystal's, as Hill's means of Reuss's and Voigt's bounds, and they give the sound speeds and the Debye temperature. The hydrostatic bulk modulus is a single crystal's, in the limit of zero pressure. The minimum conductivity is Cahill's estimate of what vibrations alone would carry in the same solid fully disordered, at high temperature, and isn't the crystal's.", "An elastically stable crystal can still have unstable vibrations.", "The remaining notes are on the crystal's structure and ground state.", "The gap in r²SCAN is typically 20 to 30% too narrow, by our tests."], "values": {"bulk_modulus_GPa": 65.1, "shear_modulus_GPa": 42.2, "young_modulus_GPa": 104, "poisson_ratio": 0.23, "elastically_stable": true, "elastic_constants_GPa": {"C11": 120, "C12": 39.9, "C13": 33.2, "C33": 134, "C44": 41.6, "C14": -3.4}, "density_g_per_cm3": 3.6, "hydrostatic_bulk_modulus_GPa": 65.1, "bulk_modulus_bounds_GPa": [65.1, 65.1], "shear_modulus_bounds_GPa": [42.0, 42.4], "universal_anisotropy_index": 0.06, "bulk_over_shear_modulus": 1.54, "young_moduli_along_x_y_z_GPa": [102, 102, 120], "linear_compressibilities_along_x_y_z_per_TPa": [5.24, 5.24, 4.88], "longitudinal_sound_speed_km_per_s": 5.8, "transverse_sound_speed_km_per_s": 3.42, "mean_sound_speed_km_per_s": 3.79, "debye_temperature_K": 411, "minimum_lattice_thermal_conductivity_W_per_m_K": 0.93}, "structure": {"cell": {"a": 3.979, "c": 27.157}, "sites": [["Sr", "6c", 0, 0, 0.2303], ["Si", "6c", 0, 0, 0.3509], ["F", "6c", 0, 0, 0.136]], "relaxed_in": "r²SCAN", "starting_structure": "a calculated one from the Alexandria database"}, "ground_state": {"method": "r²SCAN", "program": "dft", "energy_above_hull_meV_per_atom": 56, "magnetic_order": "none"}, "run_times": {"this_property": ["r²SCAN relaxation in a fixed cell for the elastic constants, 4 runs (6 atoms, 200 k-points, 4 steps): 4 to 8 s each on 16 vCPUs (AMD EPYC), summing to 24 s."]}}